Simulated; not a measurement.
{"formula": "TiFe6Ga", "space_group": "P4/mmm", "property": "optical response and colour of a metal", "method": {"name": "r²SCAN", "program": "dft", "known_error": "In our tests on 21 metals, its reflectance near 633 nm missed the measured one by 4 percentage points in the median, but by 19 to 28 in copper, TiN and AuAl₂, and in an earlier test by 38 in VN."}, "notes": ["The spectrum is that of independent particles, without local fields or spin–orbit coupling. The free electrons' damping isn't calculated, but taken as 0.1 eV. The transitions between bands are smeared by 0.1 eV, and their lifetimes, which would smooth peaks and dips, are left out.", "A reflectance is a flat surface's at normal incidence, and the colour is that of its mirror reflection in daylight. They and ε are means over polarisations. The film is free-standing and has that mean ε, and the sunlight is AM1.5G. The sphere is far smaller than the wavelength, and a value for a range is a mean over photon energy.", "These are the figures of the magnetic order that is given, and can change much with that order. The plasma energy and colour can be far off if the moments are false.", "The lowest plasmon is taken as the first energy at which ε₁ rises through zero with an ε₂ under 2, or under 5 if that zero is sharp. The strongest peak of energy loss can lie far higher. Over 8 eV ε₁ often grazes zero, so the plasmon can be many eV wide, and another zero could have counted. Its energy hasn't been tested against measurement.", "The remaining notes are on the crystal's structure and ground state.", "r²SCAN puts the magnetic metals Cr, Fe and Co too low in energy beside many of their compounds, so one that has been made can seem unstable, most of all where that element is among its competing phases.", "r²SCAN can give a metal moments that are too large, or that the real one lacks, and can choose the wrong order."], "values": {"unscreened_plasma_energy_of_free_electrons_eV": 3.57, "least_unscreened_plasma_energy_over_polarisations_eV": 3.1, "polarisation_of_plasmon_and_onset": "across c", "lowest_plasmon_eV": 17.46, "interband_onset_eV": null, "reflectance_percent": {"450 nm": 56, "550 nm": 54, "633 nm": 59, "650 nm": 60}, "permittivity_at_633_nm": {"ε1": -3.4, "ε2": 25}, "interband_ε2": {"0.5 eV": 69, "0.75 eV": 57, "1 eV": 45, "1.25 eV": 38, "1.5 eV": 33, "2 eV": 23, "3 eV": 17, "5 eV": 7.0}, "plasmonic_quality_−ε1/ε2_at_633_nm": 0.14, "colour_CIELAB": {"L*": 79, "a*": 2, "b*": 0, "C*": 2}, "sunlight_absorbed_by_an_opaque_piece_percent": 39, "daylight_through_a_10_nm_film_percent": 20, "width_of_hyperbolic_range_eV": 0.0, "absorption_of_a_small_sphere_in_water_um2_per_um3": {"400 to 700 nm": 13, "700 to 1350 nm": 4.0}, "mean_interband_ε2_from_800_to_2500_nm": 47}, "structure": {"cell": {"a": 3.546, "c": 7.868}, "sites": [["Ti", "1a", 0, 0, 0], ["Fe", "1c", 0.5, 0.5, 0], ["Fe", "1d", 0.5, 0.5, 0.5], ["Fe", "4i", 0, 0.5, 0.2586], ["Ga", "1b", 0, 0, 0.5]], "relaxed_in": "r²SCAN", "starting_structure": "a guess, made by putting other elements into another crystal's structure, and relaxing or resizing it with learned potentials"}, "ground_state": {"method": "r²SCAN", "program": "dft", "energy_above_hull_meV_per_atom": 67, "magnetic_order": "ferrimagnetic"}, "notes_on_the_results": {"notes": ["The free electrons' plasma energy is 3.57 eV (3.8 across c and 3.1 along c). The plasmon is given for light polarised across c, where the crystal conducts best. That polarisation's ε₁ first rises through zero at 0.65 eV, but with an ε₂ of 56 that is too damped to count as a plasmon. The lowest zero that is sharp, or has little loss, is the plasmon at 17.46 eV.", "Up to 8 eV, the mean ε₂ of the transitions between bands has a local peak of 6.8 at 7.2 eV. For light polarised across c, the ε₂ of the transitions between bands is already over 1 at 0.3 eV, the lowest energy that is looked at, so no onset is given. A clear window, in which it stays under 1 just above the plasmon, is looked for only where the plasmon lies under 5 eV.", "At 633 nm, depending on the polarisation, it reflects 61% across c and 56% along c, a contrast of 5 points.", "The absorption of a small sphere of it in water has no strong, clear peak between 0.5 and 5 eV, but rises to 74 μm² per μm³ by 5 eV. The sphere's plasmon needs ε₁ near −3.5 and a small ε₂.", "From 0.68 eV to 1.70 eV, ε₁ is negative for one polarisation and positive for another, and that is the widest of several such stretches. But to count as hyperbolic it has to be larger in size than ε₂ in both, and no such range is 0.05 eV wide. Within that stretch it comes nearest at 1.16 eV, where ε is 6.7 + 40i across c and −12 + 40i along c."]}, "run_times": {"this_property": ["r²SCAN single point with independent-particle optics (8 atoms, 968 k-points, 484-point k-mesh for the optics, 137 bands, k·p interpolation between the k-points, spin-polarised): 86 s on 4 vCPUs (AMD EPYC)."]}}